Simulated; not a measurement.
{"formula": "BeS", "space_group": "F-43m", "property": "point defect", "of": {"defect": "Li on Be's site"}, "method": {"name": "HSE06 supercell at one k-point, with the atoms held where r²SCAN left them after a search in PBEsol, and corrected for its size", "program": "VASP 6.6.1, with our DFT code for the band gap and the permittivities, and pydefect 0.10.1 for the correction", "known_error": "Only two deep acceptors' levels were checked, which were 0.06 and 0.13 eV deeper than measured; it binds localised holes less deeply than our study in r²SCAN, by up to 2 eV in the widest gaps."}, "notes": ["Only the nearest neighbours are listed, so longer bonds may be left out.", "The remaining notes are on the crystal's structure and ground state.", "The gap in r²SCAN is typically 20 to 30% too narrow, by our tests."], "caution": "Some of these results are doubtful; see the notes after them.", "structure": {"cell": {"a": 4.869}, "sites": [["Be", "4a", 0, 0, 0], ["S", "4c", 0.25, 0.25, 0.25]], "relaxed_in": "r²SCAN", "starting_structure": "a measured one from the Crystallography Open Database"}, "values": {"host_band_gap_eV": 4.09, "stable_charges": [0, -1], "further_charges_may_be_stable": true, "transition_levels": [{"charges": "0/-1", "above_valence_band_eV": null, "below_conduction_band_eV": null}]}, "ground_state": {"method": "r²SCAN", "program": "our DFT code", "energy_above_hull_meV_per_atom": 0, "magnetic_order": "none"}, "notes_on_the_results": {"notes": ["Charges from +3 to −1 were calculated, in a supercell of 54 atoms whose images lie 10.3 Å apart. There, at one mean-value k-point, away from Γ, VASP relaxed 14 defect structures with PBEsol, and then, with r²SCAN, the best at each charge that the defect held. A relaxation stops, often at its first step in the second functional, once it is predicted to gain under 4 meV more in the first or 8 meV in the second, and that gain is counted. One that runs out of steps may have up to 50 meV left. The size correction (after Kumagai and Oba) uses a static permittivity of 7.1.", "VASP then ran HSE06 on two of the defect's structures and on the perfect cell, with the atoms held. Those are the states that were stable in r²SCAN or might become so, and the hybrid hasn't tested any other charge. The valence-band top is the perfect cell's highest level, moved by r²SCAN's step from its k-point to the true top, and the gap of 4.1 eV is HSE06's by our DFT code.", "As the Fermi level rises through the gap, the defect's charge goes from 0 to −1. (0/−1) isn't settled: at a charge of 0, the study in r²SCAN, with self-interaction taken out, traps its hole, and the hybrid binds it less than that study does, and by under 0.6 eV if at all, on a structure from that study. It isn't known whether the defect can turn positive.", "Counting from the valence-band top, the study from r²SCAN's energies, in the same gap, has (0/−1) at 0.94 eV. That study's energy at a charge of 0 isn't plain r²SCAN's, whose self-interaction tends to spread a carrier. The trapped hole's energy is taken from its orbital, as calculated in the same structure without that carrier.", "At a charge of −1, it has 4 S at 2.23 Å, where Be had 4 S at 2.11 Å.", "With self-interaction taken out, the study in r²SCAN traps a hole 0.94 eV from the valence-band top, at a charge of 0. Methods can differ by half an eV or more on such a carrier, even on one structure.", "These further numbers aren't settled. A state at a charge of 0 isn't counted, since a carrier is bound less than in r²SCAN with its self-interaction taken out. If it is counted, then by HSE06's own states, at 0 and −1, (0/−1) lies 0.54 eV above the valence-band top. The energy of so spread a hole depends on the cell. At its one k-point, the perfect crystal's highest filled level lies 0.14 eV below the valence-band top, and the hole gains up to 0.17 eV by exchange with itself.", "No starting structure put a second hole into the first one's distortion, so a state with two may lie lower than any here, which would deepen its level or add one.", "HSE06 often makes so wide a gap too narrow, by a few tenths of an eV or, in the widest, by over 2 eV, so levels may lie further from one edge or both than is given, and one just inside the true gap may be missed."]}, "run_times": {"this_property": ["Our DFT code, r²SCAN single point (2 atoms, 7×7×7 k-mesh): 1 s on 4 vCPUs (Intel Xeon).", "Our DFT code, HSE06 single point with band energies (2 atoms, 6×6×6 k-mesh, bands at 2 k-points): 3 s on 16 vCPUs (AMD EPYC).", "Our DFT code, r²SCAN single point with band energies (2 atoms, 9×9×9 k-mesh, bands at 4 k-points): 2 s on 4 vCPUs (AMD EPYC).", "Our DFT code, r²SCAN DFPT Γ-point phonons, permittivity and Born charges with their ground state (2 atoms, 7×7×7 k-mesh, 8×8×8 k-mesh for the field's response in a reduced basis): 19 s on 4 vCPUs (AMD EPYC).", "pydefect, finite-size charge corrections, 20 runs: 1 to 3 s each on 4 vCPUs, summing to 44 s.", "Its runs, timed or not, include those on the perfect crystal, and the semilocal search for the defect's structures."]}}